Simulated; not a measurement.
{"film": "hydrogenated amorphous silicon, with 10% H", "guest": "Ir", "charge": "+1", "method": "Plane-wave PAW DFT in our DFT code, at Γ, in fixed periodic cells with one added atom of the guest. Many starts were proposed by a learned potential, and r²SCAN found every structure here, with a cutoff of 330 eV, coarse grids and a held total spin. Energies are single points at those structures, with a free spin and the program's search for lower electronic states, in r²SCAN, r²SCAN+rVV10 and PBEsol at 570 eV, and in HSE06 and DD-PBE0 at 510 eV. (The cutoffs are smooth, and the program's warnings quote their upper ends, 10% higher.) Another method may prefer another site, spin or path than r²SCAN's. DD-PBE0 is PBE0 with 1/ε∞ of exact exchange, here 0.09. A full shell with a wide gap was tested for a magnetic state only in r²SCAN. There is no spin–orbit coupling, and no thermal or zero-point term. A cell's highest filled and lowest empty Kohn–Sham levels are given where they lie at the guest, shifted for its images, which can put them outside the gap.", "cells": "The film is modelled by 6 periodic cells, with no surface, which were chosen from 20 for a low energy, a wide gap and few dangling bonds. First learned NEP potentials quenched them from the melt at a median rate of about 20 K/ps and a chosen density, with springs against gas molecules, and the learned PET-MAD-S 1.6 annealed those. r²SCAN, in an earlier build of our DFT code, then aged each by keeping whichever of over 100 local disturbances lowered it, and r²SCAN+rVV10 relaxed it to zero stress. This record uses 3 of them.", "check_against_measurements": "This has only loose comparisons, with trap-limited diffusion in amorphous silicon without hydrogen. r²SCAN's barriers of Cu⁺, Ag⁺ and Li⁺ are 9%, 27% and 41% under those, and neutral Au's is 29% over. In the method's main check, which it missed, singly charged ions' barriers in SiO₂ and As₂Se₃ were about a quarter too low.", "known_errors": "Cells' barriers scatter by a median 21% of their mean. A missed chain leaves a barrier too high, and a missed site too low. Searched twice as hard from another seed, 11 barriers under 2.8 eV moved by a mean of 7% (37% at worst). Higher ones are usually too high: 11 moved by a mean of 12% (39% at worst), mostly downwards. The RPA, at r²SCAN's structures, differed from 113 full shells' barriers by a mean of 4%, and VASP's r²SCAN from 14 barriers by 1%. In cells four times as large, 9 barriers at charge +1 moved by a mean of 1.4%, and 3 other saddles weren't found again. Real films have rarer and deeper traps, and other defects, than a few small cells do.", "film_alone": {"atoms_in_a_cell": {"H": 12, "Si": 108}, "density_g_per_cm3": 2.16, "r²SCAN_permittivity_at_Γ_as_a_median_of_three_cells": {"static": 11.52, "optical": 11.04}, "gap_at_Γ_eV": {"r²SCAN": 1.27, "r²SCAN+rVV10": 1.26, "PBEsol": 1.04, "HSE06": 1.65, "DD-PBE0": 1.51}}, "definitions": "A cell's barrier is the highest top on the lowest chain of hops found that takes the guest from its lowest site to a site at least 10 Å away, and counts from the lowest site. The search, in r²SCAN, pulled the guest from the low sites in many directions, ran elastic bands between some of them, converged the saddles that mattered, and relaxed to both sides of each. The other methods were run only at the first site and r²SCAN's one or two highest tops, so they can miss their own highest. It's that atom's own barrier, with no field and no other defect. The charge is the whole cell's, and the barrier has no correction for its images. The film's strain energy is that of its atoms as they stand, with the guest taken away, over the untouched film. Its lasting change compares the last site with the first, each emptied and relaxed. Two of the film's atoms count as bonded up to 0.33 Å over their covalent radii's sum, unless both are Si, Ge, B or P and they share two or more N, O or C neighbours. A bond is listed as broken or made only if their distance also changes by over 0.5 Å, and a metal's contacts with metals, Si or Ge aren't listed.", "this_charge's_mean_energy_over_the_stablest_at_mid-gap_eV": {"r²SCAN": 0.33, "HSE06": 0.26}, "mean_barrier_eV": {"r²SCAN": 2.8, "r²SCAN+rVV10": 2.8, "PBEsol": 2.5, "HSE06": 2.84, "DD-PBE0": 2.69}, "methods_spread_percent_of_r²SCAN's": 12, "methods_agree_on_the_cells'_order": true, "rates": {"about": "log₁₀ of the rate a second of such a move, from each method's mean barrier, with an assumed prefactor of 10¹³ a second, no field, and the film and the charge unchanged. An error of 0.2 eV is 1.5 powers of ten at 400 °C.", "100 °C": {"r²SCAN": -24.8, "r²SCAN+rVV10": -24.8, "PBEsol": -20.8, "HSE06": -25.4, "DD-PBE0": -23.3, "r²SCAN's_slowest_and_fastest_cells": [-27.8, -21.6]}, "400 °C": {"r²SCAN": -8.0, "r²SCAN+rVV10": -8.0, "PBEsol": -5.7, "HSE06": -8.3, "DD-PBE0": -7.1, "r²SCAN's_slowest_and_fastest_cells": [-9.6, -6.2]}}, "by_cell": {"cell 1": {"search": "4 paths that a learned potential proposed, 160 pulls (59 of them drawing together atoms of the film that had lost a bond) and 17 bands met 137 sites and 2 converged saddles, in 15,410 force calls, of which the last 4,750 gained little or nothing.", "barrier_eV": {"r²SCAN": 2.56, "r²SCAN+rVV10": 2.53, "PBEsol": 2.11, "HSE06": 2.52, "DD-PBE0": 2.36}, "r²SCAN": {"lowest_site": {"film's_bonds_changed": {"broken": {"Si–Si": 2}, "made": {"Si–Si": 1}}, "neighbours_Å": "Si 2.35, Si 2.35, Si 2.39, Si 2.48, Si 2.54, Si 2.73", "cell's_moment_μB": 0, "film's_strain_energy_eV": 1.48, "atoms_within_3.6_Å_of_the_guest_xyz": "Si -0.94 -2.11 -0.41; Si -0.96 0.94 -1.93; Si -1.66 0.32 1.69; Si 2.30 0.40 0.81; Si 0.53 -0.04 2.48; Si 2.18 -1.35 -0.91; Si -1.05 3.02 -0.93; Si 0.97 -3.38 -0.60"}, "highest_top": {"distance_from_the_lowest_site_Å": 8.1, "film's_bonds_changed_since_then": {"broken": {"Si–Si": 1}, "made": {"Si–Si": 2}}, "neighbours_Å": "Si 2.36, Si 2.38, Si 2.46, Si 2.47, Si 2.55, Si 2.74, Si 2.87, Si 3.00", "cell's_moment_μB": 0, "film's_strain_energy_eV": 1.3, "atoms_within_3.6_Å_of_the_guest_xyz": "Si 0.39 2.29 -0.43; Si -0.29 -2.35 -0.25; Si 2.15 0.78 0.91; Si -1.68 -1.13 1.41; Si 1.02 -1.21 -2.00; Si -1.18 2.08 1.32; Si -0.42 0.40 2.81; Si -0.80 1.70 -2.33; Si 3.00 -1.36 0.78; Si -3.50 -0.12 0.17; Si -2.85 0.59 -1.98; H -1.33 -3.18 -0.91"}, "hops": [{"top_eV": 2.24, "top_is": "the highest point of a pull or a band, as no saddle converged", "neighbours_at_the_top_Å": "Si 2.33, Si 2.37, Si 2.39, Si 2.40, Si 2.67, Si 3.10", "next_site_eV": 0.56, "neighbours_there_Å": "Si 2.25, Si 2.26, Si 2.39, Si 2.58", "guest_moves_Å": 2.4, "film's_largest_move_Å": 2.0, "lesser_sites_passed": 2}, {"top_eV": 1.38, "top_is": "the highest point of a pull or a band, as no saddle converged", "neighbours_at_the_top_Å": "Si 2.23, Si 2.25, Si 2.47, Si 2.62, Si 2.65", "next_site_eV": 0.08, "neighbours_there_Å": "Si 2.25, Si 2.36, Si 2.39, Si 2.43, Si 2.62, Si 2.71", "guest_moves_Å": 2.0, "film's_largest_move_Å": 0.9}, {"top_eV": 2.31, "top_is": "the highest point of a pull or a band, as no saddle converged", "neighbours_at_the_top_Å": "Si 2.23, Si 2.44, Si 2.48, Si 2.57, Si 2.61, Si 2.61, Si 2.66, Si 3.06", "next_site_eV": 0.47, "neighbours_there_Å": "Si 2.33, Si 2.33, Si 2.37, Si 2.38, Si 2.48, Si 2.67", "guest_moves_Å": 2.7, "film's_largest_move_Å": 0.9, "lesser_sites_passed": 2}, {"top_eV": 2.03, "top_is": "the highest point of a pull or a band, as no saddle converged", "neighbours_at_the_top_Å": "Si 2.21, Si 2.42, Si 2.45, Si 2.46, Si 2.72, Si 2.77, Si 2.80, Si 2.92", "next_site_eV": 1.12, "neighbours_there_Å": "Si 2.29, Si 2.31, Si 2.32, Si 2.41, Si 2.51, Si 2.54", "guest_moves_Å": 2.4, "film's_largest_move_Å": 1.0}, {"top_eV": 2.56, "neighbours_at_the_top_Å": "Si 2.36, Si 2.38, Si 2.46, Si 2.47, Si 2.55, Si 2.74, Si 2.87, Si 3.00", "next_site_eV": 1.43, "neighbours_there_Å": "H 1.61, Si 2.34, Si 2.40, Si 2.41, Si 2.42, Si 2.60, Si 2.62, Si 2.70", "guest_moves_Å": 3.6, "film's_largest_move_Å": 1.5, "lesser_sites_passed": 3}, {"top_eV": 2.17, "top_is": "the highest point of a pull or a band, as no saddle converged", "neighbours_at_the_top_Å": "H 1.59, Si 2.39, Si 2.40, Si 2.45, Si 2.58, Si 2.61, Si 2.67", "next_site_eV": 1.7, "neighbours_there_Å": "H 1.57, Si 2.35, Si 2.41, Si 2.44, Si 2.46, Si 2.53, Si 2.83", "guest_moves_Å": 1.5, "film's_largest_move_Å": 2.2}], "film's_bonds_changed_at_the_end": {"broken": {"Si–H": 1, "Si–Si": 1}, "made": {"Si–Si": 2}}, "lasting_change_in_the_film_eV": -0.74}}, "cell 2": {"search": "5 paths that a learned potential proposed, 181 pulls (64 of them drawing together atoms of the film that had lost a bond) and 15 bands met 135 sites and 3 converged saddles, in 16,680 force calls, of which the last 7,967 gained little or nothing.", "barrier_eV": {"r²SCAN": 2.81, "r²SCAN+rVV10": 2.85, "PBEsol": 2.63, "HSE06": 2.86, "DD-PBE0": 2.74}, "r²SCAN": {"lowest_site": {"film's_bonds_changed": {"broken": {"Si–Si": 4}, "made": {"Si–Si": 4}}, "neighbours_Å": "Si 2.33, Si 2.33, Si 2.38, Si 2.45, Si 2.48, Si 2.59", "cell's_moment_μB": 0, "film's_strain_energy_eV": 1.22, "atoms_within_3.6_Å_of_the_guest_xyz": "Si -2.24 0.51 -0.39; Si -1.23 -0.60 1.89; Si 0.17 -2.32 -0.51; Si 1.05 0.49 2.16; Si 0.94 2.26 0.40; Si -0.56 0.14 -2.52"}, "highest_top": {"distance_from_the_lowest_site_Å": 9.4, "film's_bonds_changed_since_then": {"broken": {"Si–Si": 5}, "made": {"Si–Si": 4}}, "neighbours_Å": "Si 2.30, Si 2.33, Si 2.36, Si 2.38, Si 2.56", "cell's_moment_μB": 0, "film's_strain_energy_eV": 2.1, "atoms_within_3.6_Å_of_the_guest_xyz": "Si 2.04 -0.66 0.83; Si 1.50 1.61 -0.75; Si 0.64 -1.49 -1.72; Si -2.33 0.36 0.30; Si -1.51 -0.65 -1.96; Si 0.92 -1.20 2.78; Si -1.70 2.01 1.93; Si 0.71 1.63 -2.98"}, "hops": [{"top_eV": 1.42, "top_is": "the highest point of a pull or a band, as no saddle converged", "neighbours_at_the_top_Å": "Si 2.30, Si 2.38, Si 2.39, Si 2.46, Si 2.47, Si 2.51", "next_site_eV": 0.92, "neighbours_there_Å": "Si 2.29, Si 2.35, Si 2.39, Si 2.41, Si 2.42, Si 2.44", "guest_moves_Å": 0.2, "film's_largest_move_Å": 1.0}, {"top_eV": 2.56, "neighbours_at_the_top_Å": "Si 2.34, Si 2.37, Si 2.41, Si 2.45, Si 2.47, Si 2.49, Si 2.95", "next_site_eV": 2.28, "neighbours_there_Å": "Si 2.38, Si 2.39, Si 2.40, Si 2.49, Si 2.51, Si 2.54, Si 2.59", "guest_moves_Å": 2.4, "film's_largest_move_Å": 1.5, "lesser_sites_passed": 2}, {"top_eV": 2.78, "top_is": "the highest point of a pull or a band, as no saddle converged", "neighbours_at_the_top_Å": "Si 2.27, Si 2.32, Si 2.37, Si 2.38, Si 2.66", "next_site_eV": 2.4, "neighbours_there_Å": "Si 2.28, Si 2.44, Si 2.44, Si 2.48, Si 2.59, Si 2.65", "guest_moves_Å": 2.4, "film's_largest_move_Å": 1.6}, {"top_eV": 2.71, "neighbours_at_the_top_Å": "Si 2.37, Si 2.38, Si 2.41, Si 2.45, Si 2.62, Si 2.75", "next_site_eV": 2.13, "neighbours_there_Å": "Si 2.30, Si 2.36, Si 2.38, Si 2.44, Si 2.59, Si 2.67", "guest_moves_Å": 2.2, "film's_largest_move_Å": 0.5, "lesser_sites_passed": 2}, {"top_eV": 2.65, "neighbours_at_the_top_Å": "Si 2.22, Si 2.26, Si 2.34, Si 2.36", "next_site_eV": 1.73, "neighbours_there_Å": "Si 2.34, Si 2.36, Si 2.39, Si 2.40, Si 2.51, Si 2.56, Si 2.65", "guest_moves_Å": 2.0, "film's_largest_move_Å": 0.4}, {"top_eV": 2.81, "top_is": "the highest point of a pull or a band, as no saddle converged", "neighbours_at_the_top_Å": "Si 2.30, Si 2.33, Si 2.36, Si 2.38, Si 2.56", "next_site_eV": 2.23, "neighbours_there_Å": "Si 2.25, Si 2.31, Si 2.35, Si 2.42, Si 2.48, Si 2.59", "guest_moves_Å": 2.5, "film's_largest_move_Å": 0.5}], "film's_bonds_changed_at_the_end": {"broken": {"Si–Si": 5}, "made": {"Si–Si": 4}}, "lasting_change_in_the_film_eV": -0.21}}, "cell 3": {"search": "11 paths that a learned potential proposed, 325 pulls (102 of them drawing together atoms of the film that had lost a bond) and 31 bands met 255 sites and 2 converged saddles, in 32,989 force calls, of which the last 8,451 gained little or nothing. It had gone on from a lower site that was found after it first ended.", "barrier_eV": {"r²SCAN": 3.02, "r²SCAN+rVV10": 3.02, "PBEsol": 2.75, "HSE06": 3.13, "DD-PBE0": 2.98}, "r²SCAN": {"lowest_site": {"film's_bonds_changed": {"broken": {"Si–H": 1, "Si–Si": 3}, "made": {"Si–Si": 3}}, "neighbours_Å": "H 1.60, Si 2.42, Si 2.44, Si 2.60, Si 2.62, Si 2.69, Si 2.70, Si 2.74", "cell's_moment_μB": 0, "film's_strain_energy_eV": 2.33, "atoms_within_3.6_Å_of_the_guest_xyz": "H -0.50 -1.52 0.09; Si -0.01 1.78 1.64; Si 2.23 -0.71 0.67; Si 0.11 -0.18 -2.59; Si -2.31 0.13 -1.23; Si 0.51 2.55 -0.71; Si -0.55 -0.44 2.60; Si 1.89 -1.31 -1.48; H -0.65 3.46 -0.41"}, "highest_top": {"distance_from_the_lowest_site_Å": 3.4, "film's_bonds_changed_since_then": {"broken": {"Si–Si": 4}, "made": {"Si–Si": 5}}, "neighbours_Å": "H 1.57, Si 2.16, Si 2.29, Si 2.38", "cell's_moment_μB": 0, "film's_strain_energy_eV": 4.68, "atoms_within_3.6_Å_of_the_guest_xyz": "H 1.51 -0.39 -0.17; Si 0.15 -0.41 2.11; Si -0.24 -1.95 -1.19; Si -0.78 2.19 0.53; Si -0.79 -0.42 -2.94; Si -2.51 -0.86 2.06; Si -3.34 -0.88 -0.15"}, "hops": [{"top_eV": 3.02, "top_is": "the highest point of a pull or a band, as no saddle converged", "neighbours_at_the_top_Å": "H 1.57, Si 2.16, Si 2.29, Si 2.38", "next_site_eV": 1.7, "neighbours_there_Å": "H 1.62, Si 2.37, Si 2.43, Si 2.46, Si 2.54, Si 2.60, Si 2.62, Si 2.79", "guest_moves_Å": 5.8, "film's_largest_move_Å": 6.6, "lesser_sites_passed": 9}, {"top_eV": 2.65, "top_is": "the highest point of a pull or a band, as no saddle converged", "neighbours_at_the_top_Å": "H 2.20, Si 2.39, Si 2.43, Si 2.45, Si 2.46, Si 2.47, Si 2.48", "next_site_eV": 1.74, "neighbours_there_Å": "Si 2.34, Si 2.35, Si 2.39, Si 2.47, Si 2.60, Si 2.64, Si 2.72", "guest_moves_Å": 2.2, "film's_largest_move_Å": 4.4, "lesser_sites_passed": 3}, {"top_eV": 2.46, "top_is": "the highest point of a pull or a band, as no saddle converged", "neighbours_at_the_top_Å": "Si 2.34, Si 2.37, Si 2.43, Si 2.50, Si 2.50, Si 2.68, Si 2.75", "next_site_eV": 1.09, "neighbours_there_Å": "Si 2.29, Si 2.37, Si 2.42, Si 2.50, Si 2.54, Si 2.58, Si 2.87", "guest_moves_Å": 0.3, "film's_largest_move_Å": 2.6}, {"top_eV": 2.1, "top_is": "the highest point of a pull or a band, as no saddle converged", "neighbours_at_the_top_Å": "Si 2.34, Si 2.38, Si 2.38, Si 2.40, Si 2.58, Si 2.67, Si 2.93", "next_site_eV": 0.53, "neighbours_there_Å": "Si 2.30, Si 2.38, Si 2.40, Si 2.41, Si 2.47, Si 2.60, Si 2.63", "guest_moves_Å": 3.2, "film's_largest_move_Å": 0.8, "lesser_sites_passed": 4}, {"top_eV": 1.98, "top_is": "the highest point of a pull or a band, as no saddle converged", "neighbours_at_the_top_Å": "Si 2.29, Si 2.31, Si 2.33, Si 2.39, Si 2.44, Si 2.54", "next_site_eV": 0.93, "neighbours_there_Å": "Si 2.28, Si 2.31, Si 2.32, Si 2.35, Si 2.46, Si 2.50", "guest_moves_Å": 2.0, "film's_largest_move_Å": 1.4, "lesser_sites_passed": 1}, {"top_eV": 2.37, "top_is": "the highest point of a pull or a band, as no saddle converged", "neighbours_at_the_top_Å": "Si 2.34, Si 2.37, Si 2.40, Si 2.47, Si 2.53, Si 2.88, Si 2.89", "next_site_eV": 2.12, "neighbours_there_Å": "Si 2.32, Si 2.36, Si 2.41, Si 2.46, Si 2.47, Si 2.60", "guest_moves_Å": 2.5, "film's_largest_move_Å": 1.2, "lesser_sites_passed": 1}], "film's_bonds_changed_at_the_end": {"broken": {"Si–Si": 2}, "made": {"Si–H": 1, "Si–Si": 3}}, "lasting_change_in_the_film_eV": 1.12}}}, "doubts": ["Some of these results are doubtful; see the notes after them."], "notes_on_the_results": {"doubts": ["The highest top in cell 2 is the highest point of a pull or a band, as no saddle converged, so it's rough.", "The highest top in cell 3 is the highest point of a pull or a band, as no saddle converged, so it's rough.", "In cell 3 the guest leaves the film damaged, so a lower way probably exists, which may be a collective one."]}, "run_times": ["further relaxations at one charge, in r²SCAN at the searches' cutoff, in our DFT code, 3 runs (121 atoms): 158 to 166 s each on one H100.", "a stretch of the search for hops, in r²SCAN at the searches' cutoff, in our DFT code, 8 runs (121 atoms): 381 to 1,171 s each on one H100.", "searches for saddles and their ends with a learned potential, and not DFT, 8 runs (121 atoms): 423 to 612 s each on one shared H100.", "saddles from proposed paths, in r²SCAN at the searches' cutoff, in our DFT code, 4 runs (121 atoms): 297 to 488 s each on one H100.", "bands that could complete a lower chain, in r²SCAN at the searches' cutoff, in our DFT code, 3 runs (121 atoms): 65 to 104 s each on one H100.", "single points in r²SCAN, with the search for lower states, in our DFT code, 13 runs (120 to 121 atoms): 108 to 1,059 s each on 8 vCPUs (AMD EPYC 9755).", "single points in r²SCAN, then r²SCAN+rVV10, then PBEsol, with the search for lower states, in our DFT code, 7 runs (121 atoms): 262 to 355 s each on 8 vCPUs (AMD EPYC 9755).", "single points in HSE06, then DD-PBE0, with the search for lower states, in our DFT code, 7 runs (121 atoms): 27 to 40 s each on one H100.", "relaxations of the film with the guest taken out, in r²SCAN at the searches' cutoff, in our DFT code, 4 runs (120 atoms): 1,169 to 2,044 s each on 4 vCPUs (AMD EPYC 9755)."]}